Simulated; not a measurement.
{"material": "amorphous Si₁O₁.₄₅N₀.₃₆ on Ge", "family": "amorphous insulators on silicon, germanium and other cubic channels", "design": {"channel": "Ge", "host": "Si", "guest": null, "share": 0.1, "nitrogen": 0.2}, "what": "one periodic stack of amorphous Si₁O₁.₄₅N₀.₃₆ and Ge(001), with two interfaces", "formula": "Ge88N22O87Si52", "method": "A stack is periodic, with two abrupt interfaces on Ge(001), and has no native oxide, interlayer, hydrogen or fixed charge. The insulator has just enough extra anions to take the electrons of the faces' cut bonds. The insulator was melted and quenched between the faces by the learned potential PET-MAD, with every mass set to 25 u, under restraints that keep the channel whole, its back bonds free of anions, the anions apart and the film unpolarised. Then r²SCAN relaxed it for up to about eight steps at one k-point, with the channel's inner planes held, and lined up the two sides by the potentials at their atoms. The insulator's edges are medians over 6 cells of the glass alone, which PET-MAD quenched and r²SCAN relaxed. They are from PBE0 with 1/ε∞ of exact exchange, in one snapshot of PET-MAD's zero-point and 300 K vibrations. The channel's edges are HSE06's at r²SCAN's lattice, with the valence edge raised as spin–orbit coupling raises r²SCAN's. The code is our DFT code, but for the channel's lattice and spin–orbit shift and the glass's ε∞, which are VASP's.", "check_against_measurements": {"summary": "This method failed its check, against internal photoemission from one group on 12 channels and photoemission from seven groups on silicon. Between channels, a change in the insulator's conduction edge over the channel's valence edge was 0.68 eV off (root mean square), where 0.5 was allowed and predicting no change gives 0.70. A change of insulator was 0.69 eV off for electrons, against 0.64, and 0.87 for holes, against 0.92. Without silica, both were about twice as far off as predicting no change. Against internal photoemission, the conduction edges of insulators other than silica lay 0.5 eV too low on silicon, on average, and 0.5 eV too high on germanium. Barriers for holes were 0.7 eV too high on average, and Al₂O₃'s and HfO₂'s on silicon 0.9 to 2.3 eV too high. Nine of the alloy channels weren't compared, SiGe among them. The channel's gap, which the barrier for electrons subtracts, is unchecked, as are the density, the permittivity and the bonds.", "properties": {}}, "caveats": ["The potential feels no long-range field, and it sets where the ions near the interface end up, and so the interface's dipole. Melting eight pairs again in r²SCAN moved their mean barriers by up to 0.7 eV, and the standard errors leave that out.", "A stack has a gap if r²SCAN gives it over 0.3 eV at its one k-point. The others are averaged in, and the mean is unsound if they are the majority.", "By our own rule, a cell is partly crystallised if its cations' strongest Bragg peak is over half a perfect crystal's. Glassy ones have 0.15 to 0.4 of it, and some lie between.", "The hybrid's gaps of these glasses can miss those of real films by about 2 eV either way. Silica's is 9.9 eV against a measured 8.9 (Afanas'ev and Stesmans, 2000)."], "this_stack": {"electron_barrier_ev": null, "hole_barrier_ev": null, "r2scan_gap_at_one_k_point_ev": 0.071}, "mean_of_all_stacks": {"electron_barrier_ev": null, "hole_barrier_ev": null, "percent_with_a_gap": 10.0}, "partly_crystallised": false, "strongest_bragg_peak_of_the_cations": 0.222, "mean_atom_of_the_channel_faces": {"bonds_to_insulator_anions": 1.938, "bonds_to_insulator_cations": 0.125, "bonds_along_the_face": 0.25, "share_with_under_four_bonds": 0.0}, "largest_force_left_ev_angstrom": 0.054, "quench_ps": 13.8, "structure_from_learned_potential": {"lattice_angstrom": [[11.361, 0.0, 0.0], [0.0, 11.361, 0.0], [0.0, 0.0, 32.223]], "sites_fractional": [["Ge", 0.9871, 0.9968, 0.4408], ["Ge", 0.2811, 0.2558, 0.4273], ["Ge", 0.0605, 0.5635, 0.4355], ["Ge", 0.2584, 0.6743, 0.44], ["Ge", 0.5347, 0.0081, 0.4535], ["Ge", 0.7243, 0.2171, 0.4515], ["Ge", 0.5658, 0.5307, 0.4352], ["Ge", 0.7779, 0.7463, 0.4559], ["Ge", 0.1248, 0.3785, 0.3974], ["Ge", 0.4012, 0.1067, 0.3951], ["Ge", 0.1382, 0.8693, 0.4021], ["Ge", 0.3991, 0.6102, 0.3895], ["Ge", 0.6484, 0.3632, 0.3983], ["Ge", 0.8692, 0.1308, 0.3988], ["Ge", 0.6397, 0.8674, 0.4049], ["Ge", 0.8857, 0.6392, 0.3986], ["Ge", 0.997, 0.2522, 0.3542], ["Ge", 0.2525, 0.9981, 0.3543], ["Ge", 0.007, 0.7617, 0.3533], ["Ge", 0.2522, 0.4954, 0.3508], ["Ge", 0.5078, 0.253, 0.3532], ["Ge", 0.7485, 0.9987, 0.3555], ["Ge", 0.5098, 0.76, 0.3536], ["Ge", 0.7604, 0.5043, 0.3548], ["Ge", 0.125, 0.125, 0.3085], ["Ge", 0.375, 0.375, 0.3085], ["Ge", 0.125, 0.625, 0.3085], ["Ge", 0.375, 0.875, 0.3085], ["Ge", 0.625, 0.125, 0.3085], ["Ge", 0.875, 0.375, 0.3085], ["Ge", 0.625, 0.625, 0.3085], ["Ge", 0.875, 0.875, 0.3085], ["Ge", 0.0, 0.0, 0.2644], ["Ge", 0.25, 0.25, 0.2644], ["Ge", 0.0, 0.5, 0.2644], ["Ge", 0.25, 0.75, 0.2644], ["Ge", 0.5, 0.0, 0.2644], ["Ge", 0.75, 0.25, 0.2644], ["Ge", 0.5, 0.5, 0.2644], ["Ge", 0.75, 0.75, 0.2644], ["Ge", 0.125, 0.375, 0.2204], ["Ge", 0.375, 0.125, 0.2204], ["Ge", 0.125, 0.875, 0.2204], ["Ge", 0.375, 0.625, 0.2204], ["Ge", 0.625, 0.375, 0.2204], ["Ge", 0.875, 0.125, 0.2204], ["Ge", 0.625, 0.875, 0.2204], ["Ge", 0.875, 0.625, 0.2204], ["Ge", 0.0, 0.25, 0.1763], ["Ge", 0.25, 0.0, 0.1763], ["Ge", 0.0, 0.75, 0.1763], ["Ge", 0.25, 0.5, 0.1763], ["Ge", 0.5, 0.25, 0.1763], ["Ge", 0.75, 0.0, 0.1763], ["Ge", 0.5, 0.75, 0.1763], ["Ge", 0.75, 0.5, 0.1763], ["Ge", 0.125, 0.125, 0.1322], ["Ge", 0.375, 0.375, 0.1322], ["Ge", 0.125, 0.625, 0.1322], ["Ge", 0.375, 0.875, 0.1322], ["Ge", 0.625, 0.125, 0.1322], ["Ge", 0.875, 0.375, 0.1322], ["Ge", 0.625, 0.625, 0.1322], ["Ge", 0.875, 0.875, 0.1322], ["Ge", 0.0063, 0.9938, 0.0895], ["Ge", 0.2465, 0.2545, 0.0891], ["Ge", 0.0001, 0.5019, 0.0837], ["Ge", 0.2466, 0.7501, 0.0846], ["Ge", 0.5013, 0.9965, 0.0883], ["Ge", 0.7509, 0.2531, 0.0882], ["Ge", 0.4975, 0.506, 0.0889], ["Ge", 0.7468, 0.7519, 0.0894], ["Ge", 0.1297, 0.372, 0.0399], ["Ge", 0.3755, 0.1277, 0.0487], ["Ge", 0.1211, 0.8767, 0.038], ["Ge", 0.3739, 0.6227, 0.0419], ["Ge", 0.6306, 0.3907, 0.0466], ["Ge", 0.8729, 0.1132, 0.0499], ["Ge", 0.6116, 0.8596, 0.0441], ["Ge", 0.8709, 0.6405, 0.0415], ["Ge", 0.005, 0.2175, 0.0044], ["Ge", 0.2289, 0.0388, 0.0007], ["Ge", 0.937, 0.813, 0.9986], ["Ge", 0.3022, 0.4547, 0.9967], ["Ge", 0.5037, 0.2599, 0.0087], ["Ge", 0.7734, 0.9611, 0.0089], ["Ge", 0.4868, 0.74, 0.9876], ["Ge", 0.7151, 0.5467, 0.9988], ["O", 0.3898, 0.2551, 0.6708], ["O", 0.5295, 0.1872, 0.824], ["O", 0.3561, 0.1069, 0.609], ["Si", 0.5842, 0.6017, 0.5151], ["O", 0.0465, 0.8388, 0.5256], ["Si", 0.8709, 0.2444, 0.5991], ["O", 0.9083, 0.6127, 0.7445], ["O", 0.3693, 0.375, 0.4469], ["O", 0.6153, 0.6498, 0.9754], ["Si", 0.7778, 0.8339, 0.8269], ["Si", 0.8654, 0.7614, 0.6483], ["O", 0.6927, 0.9507, 0.6154], ["N", 0.4152, 0.3576, 0.9807], ["Si", 0.2156, 0.3379, 0.5565], ["O", 0.8516, 0.1079, 0.6105], ["Si", 0.4796, 0.7741, 0.6495], ["O", 0.0409, 0.0324, 0.8082], ["N", 0.521, 0.0704, 0.6532], ["O", 0.4716, 0.9376, 0.4988], ["O", 0.4979, 0.7139, 0.5221], ["O", 0.3302, 0.3761, 0.5293], ["O", 0.7358, 0.0031, 0.9575], ["O", 0.5373, 0.726, 0.6069], ["O", 0.4996, 0.7761, 0.76], ["O", 0.2724, 0.9075, 0.7415], ["O", 0.8761, 0.4084, 0.7837], ["O", 0.2911, 0.8022, 0.5361], ["O", 0.5318, 0.0638, 0.9197], ["Si", 0.0198, 0.5314, 0.534], ["Si", 0.4222, 0.9784, 0.9316], ["Si", 0.9457, 0.7772, 0.8946], ["O", 0.3017, 0.0589, 0.6871], ["O", 0.5369, 0.5942, 0.8149], ["Si", 0.3605, 0.4522, 0.489], ["N", 0.7582, 0.3387, 0.5833], ["Si", 0.2066, 0.5674, 0.7876], ["Si", 0.1462, 0.9246, 0.7169], ["N", 0.8843, 0.896, 0.4648], ["O", 0.0957, 0.6066, 0.817], ["O", 0.4568, 0.1354, 0.744], ["O", 0.2486, 0.6901, 0.7669], ["N", 0.6085, 0.5037, 0.6358], ["Si", 0.7361, 0.1198, 0.7301], ["O", 0.1612, 0.2118, 0.5448], ["O", 0.1382, 0.8752, 0.6709], ["Si", 0.0366, 0.3793, 0.6631], ["O", 0.1447, 0.0653, 0.8829], ["O", 0.8013, 0.9738, 0.834], ["N", 0.2987, 0.051, 0.9489], ["N", 0.4825, 0.6588, 0.6853], ["O", 0.6701, 0.3513, 0.8592], ["O", 0.4735, 0.8904, 0.9675], ["Si", 0.2894, 0.356, 0.6522], ["O", 0.0823, 0.0518, 0.723], ["Si", 0.8318, 0.3468, 0.5356], ["Si", 0.8877, 0.4735, 0.7377], ["O", 0.1891, 0.2685, 0.9176], ["Si", 0.1379, 0.337, 0.7349], ["Si", 0.3479, 0.1729, 0.714], ["O", 0.3527, 0.7882, 0.4588], ["O", 0.0317, 0.4263, 0.9494], ["O", 0.2602, 0.2447, 0.7432], ["N", 0.8392, 0.2102, 0.8306], ["Si", 0.529, 0.7344, 0.8066], ["O", 0.0284, 0.63, 0.5705], ["O", 0.8494, 0.9451, 0.5502], ["O", 0.1834, 0.4602, 0.7569], ["O", 0.7372, 0.0304, 0.6919], ["Si", 0.3657, 0.9021, 0.8392], ["O", 0.1611, 0.8982, 0.5927], ["Si", 0.1736, 0.8823, 0.543], ["Si", 0.8246, 0.7263, 0.7402], ["O", 0.6875, 0.6862, 0.7359], ["O", 0.8907, 0.475, 0.5318], ["O", 0.995, 0.6451, 0.8891], ["O", 0.9043, 0.8811, 0.6251], ["O", 0.756, 0.4597, 0.7189], ["O", 0.4577, 0.3891, 0.8383], ["Si", 0.653, 0.1091, 0.9406], ["O", 0.9763, 0.6753, 0.6495], ["O", 0.8225, 0.7743, 0.8692], ["Si", 0.6416, 0.6258, 0.6062], ["O", 0.0405, 0.588, 0.4891], ["N", 0.2498, 0.4978, 0.9446], ["O", 0.6248, 0.3579, 0.7794], ["Si", 0.1081, 0.9686, 0.8474], ["N", 0.6636, 0.0727, 0.7743], ["Si", 0.6244, 0.4038, 0.594], ["Si", 0.2134, 0.8268, 0.6316], ["O", 0.6196, 0.1954, 0.9786], ["N", 0.3593, 0.8636, 0.64], ["N", 0.6202, 0.1236, 0.4744], ["Si", 0.7867, 0.0871, 0.8053], ["Si", 0.636, 0.9787, 0.6607], ["O", 0.9297, 0.2511, 0.5525], ["Si", 0.1815, 0.128, 0.927], ["Si", 0.1512, 0.406, 0.9218], ["Si", 0.38, 0.0124, 0.6469], ["O", 0.1949, 0.6866, 0.6257], ["O", 0.8217, 0.7388, 0.5112], ["O", 0.8756, 0.3524, 0.8968], ["O", 0.0781, 0.8406, 0.7522], ["Si", 0.7788, 0.2718, 0.8744], ["O", 0.6896, 0.2453, 0.7134], ["O", 0.1176, 0.4353, 0.5463], ["N", 0.8707, 0.1282, 0.7599], ["N", 0.5762, 0.8538, 0.681], ["O", 0.429, 0.5656, 0.8889], ["O", 0.9397, 0.8044, 0.9434], ["O", 0.2843, 0.5703, 0.4842], ["Si", 0.5169, 0.0915, 0.7872], ["O", 0.2209, 0.6654, 0.8876], ["O", 0.0741, 0.4842, 0.6317], ["N", 0.0561, 0.2498, 0.7736], ["O", 0.7305, 0.171, 0.9047], ["O", 0.9489, 0.2949, 0.637], ["O", 0.2472, 0.1817, 0.473], ["O", 0.0249, 0.8752, 0.8709], ["N", 0.1011, 0.118, 0.974], ["Si", 0.5729, 0.3222, 0.8243], ["N", 0.1687, 0.3277, 0.6806], ["Si", 0.156, 0.1251, 0.5051], ["Si", 0.4702, 0.1906, 0.6241], ["O", 0.364, 0.4759, 0.6572], ["Si", 0.8259, 0.9729, 0.5983], ["N", 0.5248, 0.2985, 0.5993], ["O", 0.3078, 0.5357, 0.8198], ["O", 0.8843, 0.2767, 0.9753], ["Si", 0.1106, 0.5949, 0.8668], ["O", 0.798, 0.4896, 0.9564], ["O", 0.8459, 0.7958, 0.697], ["O", 0.7593, 0.6932, 0.6239], ["N", 0.2215, 0.8921, 0.8238], ["O", 0.1239, 0.455, 0.8758], ["O", 0.7731, 0.3145, 0.4917], ["O", 0.6407, 0.8046, 0.824], ["O", 0.2559, 0.3358, 0.6044], ["O", 0.0313, 0.097, 0.4826], ["N", 0.6611, 0.624, 0.4688], ["Si", 0.2062, 0.8229, 0.7758], ["Si", 0.5679, 0.7439, 0.7176], ["O", 0.377, 0.9288, 0.8875], ["O", 0.5026, 0.4929, 0.4914], ["O", 0.8386, 0.8019, 0.7827], ["Si", 0.0699, 0.6187, 0.6182], ["Si", 0.3211, 0.6082, 0.9183], ["Si", 0.0272, 0.1042, 0.7648], ["Si", 0.4046, 0.8118, 0.5049], ["Si", 0.4335, 0.5266, 0.8411], ["Si", 0.497, 0.5136, 0.6713], ["O", 0.4434, 0.9874, 0.8092], ["O", 0.2097, 0.0025, 0.5208], ["O", 0.5302, 0.4282, 0.7106], ["O", 0.4159, 0.7709, 0.8335], ["Si", 0.894, 0.3902, 0.9448], ["N", 0.6329, 0.5431, 0.5608], ["Si", 0.9151, 0.2747, 0.7899], ["N", 0.9927, 0.4021, 0.7125], ["Si", 0.9056, 0.8567, 0.5153], ["Si", 0.6481, 0.3745, 0.7305], ["O", 0.3734, 0.6992, 0.9512]]}, "structure_after_r2scan": {"lattice_angstrom": [[11.361, 0.0, 0.0], [0.0, 11.361, 0.0], [0.0, 0.0, 32.223]], "sites_fractional": [["Ge", 0.9744, 0.9962, 0.4418], ["Ge", 0.2706, 0.2505, 0.4275], ["Ge", 0.0536, 0.563, 0.4351], ["Ge", 0.2532, 0.6544, 0.4409], ["Ge", 0.52, 0.0078, 0.4508], ["Ge", 0.7142, 0.216, 0.4505], ["Ge", 0.5601, 0.5253, 0.4346], ["Ge", 0.7688, 0.7414, 0.4549], ["Ge", 0.1194, 0.3771, 0.3979], ["Ge", 0.3924, 0.1075, 0.3942], ["Ge", 0.1262, 0.8823, 0.4003], ["Ge", 0.3968, 0.6084, 0.3896], ["Ge", 0.6429, 0.361, 0.3969], ["Ge", 0.8637, 0.1304, 0.3975], ["Ge", 0.6337, 0.8665, 0.4057], ["Ge", 0.8807, 0.6376, 0.3986], ["Ge", 0.9952, 0.2507, 0.3538], ["Ge", 0.2498, 0.997, 0.353], ["Ge", 0.0042, 0.7601, 0.3535], ["Ge", 0.2498, 0.4932, 0.3513], ["Ge", 0.5042, 0.2498, 0.3528], ["Ge", 0.7446, 0.9952, 0.3553], ["Ge", 0.5086, 0.7586, 0.3538], ["Ge", 0.7583, 0.5024, 0.3544], ["Ge", 0.125, 0.125, 0.3085], ["Ge", 0.375, 0.375, 0.3085], ["Ge", 0.125, 0.625, 0.3085], ["Ge", 0.375, 0.875, 0.3085], ["Ge", 0.625, 0.125, 0.3085], ["Ge", 0.875, 0.375, 0.3085], ["Ge", 0.625, 0.625, 0.3085], ["Ge", 0.875, 0.875, 0.3085], ["Ge", 0.0, 0.0, 0.2644], ["Ge", 0.25, 0.25, 0.2644], ["Ge", 0.0, 0.5, 0.2644], ["Ge", 0.25, 0.75, 0.2644], ["Ge", 0.5, 0.0, 0.2644], ["Ge", 0.75, 0.25, 0.2644], ["Ge", 0.5, 0.5, 0.2644], ["Ge", 0.75, 0.75, 0.2644], ["Ge", 0.125, 0.375, 0.2204], ["Ge", 0.375, 0.125, 0.2204], ["Ge", 0.125, 0.875, 0.2204], ["Ge", 0.375, 0.625, 0.2204], ["Ge", 0.625, 0.375, 0.2204], ["Ge", 0.875, 0.125, 0.2204], ["Ge", 0.625, 0.875, 0.2204], ["Ge", 0.875, 0.625, 0.2204], ["Ge", 0.0, 0.25, 0.1763], ["Ge", 0.25, 0.0, 0.1763], ["Ge", 0.0, 0.75, 0.1763], ["Ge", 0.25, 0.5, 0.1763], ["Ge", 0.5, 0.25, 0.1763], ["Ge", 0.75, 0.0, 0.1763], ["Ge", 0.5, 0.75, 0.1763], ["Ge", 0.75, 0.5, 0.1763], ["Ge", 0.125, 0.125, 0.1322], ["Ge", 0.375, 0.375, 0.1322], ["Ge", 0.125, 0.625, 0.1322], ["Ge", 0.375, 0.875, 0.1322], ["Ge", 0.625, 0.125, 0.1322], ["Ge", 0.875, 0.375, 0.1322], ["Ge", 0.625, 0.625, 0.1322], ["Ge", 0.875, 0.875, 0.1322], ["Ge", 0.0042, 0.9949, 0.0891], ["Ge", 0.2457, 0.2548, 0.0889], ["Ge", 0.9984, 0.5029, 0.0841], ["Ge", 0.2448, 0.7498, 0.0847], ["Ge", 0.4988, 0.9969, 0.0882], ["Ge", 0.7496, 0.2535, 0.0884], ["Ge", 0.4965, 0.5057, 0.0888], ["Ge", 0.7444, 0.752, 0.0889], ["Ge", 0.1233, 0.3696, 0.04], ["Ge", 0.37, 0.1248, 0.0479], ["Ge", 0.1166, 0.8742, 0.0373], ["Ge", 0.3703, 0.621, 0.0417], ["Ge", 0.6278, 0.3881, 0.0463], ["Ge", 0.8671, 0.1123, 0.0494], ["Ge", 0.6064, 0.8589, 0.0437], ["Ge", 0.8679, 0.6381, 0.041], ["Ge", 0.9975, 0.2159, 0.0038], ["Ge", 0.2216, 0.0368, 0.0002], ["Ge", 0.9308, 0.8119, 0.9988], ["Ge", 0.2919, 0.4524, 0.9965], ["Ge", 0.4962, 0.2592, 0.0085], ["Ge", 0.7682, 0.9594, 0.0086], ["Ge", 0.4804, 0.7355, 0.9873], ["Ge", 0.7117, 0.5436, 0.9989], ["O", 0.3711, 0.2533, 0.6703], ["O", 0.5199, 0.1795, 0.8242], ["O", 0.3368, 0.1045, 0.6088], ["Si", 0.572, 0.6004, 0.5141], ["O", 0.0334, 0.8379, 0.5249], ["Si", 0.8519, 0.2421, 0.5979], ["O", 0.8889, 0.6089, 0.7439], ["O", 0.3679, 0.3611, 0.4475], ["O", 0.6096, 0.6438, 0.9758], ["Si", 0.7601, 0.8294, 0.8273], ["Si", 0.8441, 0.7602, 0.6485], ["O", 0.6703, 0.9475, 0.6137], ["N", 0.4043, 0.3543, 0.98], ["Si", 0.2035, 0.338, 0.5558], ["O", 0.8282, 0.1057, 0.608], ["Si", 0.4582, 0.7709, 0.6498], ["O", 0.0251, 0.0324, 0.8085], ["N", 0.5016, 0.0675, 0.6529], ["O", 0.4533, 0.9336, 0.4945], ["O", 0.4801, 0.71, 0.5171], ["O", 0.3228, 0.3665, 0.5296], ["O", 0.7278, 0.0004, 0.9575], ["O", 0.5126, 0.7224, 0.6066], ["O", 0.4845, 0.7771, 0.7598], ["O", 0.2527, 0.9047, 0.7412], ["O", 0.8558, 0.4051, 0.7826], ["O", 0.279, 0.8031, 0.5384], ["O", 0.5234, 0.0566, 0.9194], ["Si", 0.0092, 0.5326, 0.5329], ["Si", 0.4118, 0.9748, 0.9314], ["Si", 0.9323, 0.7767, 0.8948], ["O", 0.2822, 0.0583, 0.6872], ["O", 0.5165, 0.5884, 0.8117], ["Si", 0.3578, 0.4389, 0.4892], ["N", 0.7419, 0.3396, 0.5816], ["Si", 0.1874, 0.5659, 0.7868], ["Si", 0.1248, 0.9207, 0.7179], ["N", 0.8733, 0.8931, 0.4641], ["O", 0.0799, 0.6068, 0.8174], ["O", 0.4366, 0.1352, 0.7444], ["O", 0.2319, 0.6884, 0.7666], ["N", 0.5872, 0.5015, 0.6351], ["Si", 0.718, 0.1148, 0.7287], ["O", 0.1457, 0.2151, 0.5425], ["O", 0.1155, 0.8708, 0.6719], ["Si", 0.0156, 0.376, 0.662], ["O", 0.1327, 0.0647, 0.8827], ["O", 0.7794, 0.9705, 0.8334], ["N", 0.2902, 0.0506, 0.9482], ["N", 0.4635, 0.6557, 0.6856], ["O", 0.6523, 0.3491, 0.8591], ["O", 0.4591, 0.887, 0.9679], ["Si", 0.2707, 0.3541, 0.652], ["O", 0.0626, 0.0484, 0.7231], ["Si", 0.8183, 0.3472, 0.5347], ["Si", 0.867, 0.4701, 0.7367], ["O", 0.1794, 0.2672, 0.9173], ["Si", 0.1165, 0.3364, 0.7341], ["Si", 0.3284, 0.1721, 0.714], ["O", 0.3138, 0.7866, 0.4605], ["O", 0.0202, 0.4222, 0.9486], ["O", 0.24, 0.2457, 0.7421], ["N", 0.8177, 0.2072, 0.8292], ["Si", 0.5114, 0.7297, 0.8061], ["O", 0.0131, 0.6303, 0.5697], ["O", 0.8313, 0.9402, 0.5494], ["O", 0.1599, 0.4616, 0.7554], ["O", 0.7201, 0.0269, 0.6899], ["Si", 0.3503, 0.8979, 0.8394], ["O", 0.1398, 0.8929, 0.5938], ["Si", 0.1587, 0.8802, 0.5444], ["Si", 0.8059, 0.723, 0.7402], ["O", 0.6695, 0.6824, 0.7349], ["O", 0.8815, 0.473, 0.5291], ["O", 0.9848, 0.6457, 0.8899], ["O", 0.8821, 0.8796, 0.6249], ["O", 0.7361, 0.456, 0.7174], ["O", 0.4393, 0.3807, 0.8341], ["Si", 0.643, 0.1046, 0.9405], ["O", 0.9534, 0.6721, 0.6483], ["O", 0.8093, 0.7715, 0.8694], ["Si", 0.6196, 0.625, 0.6064], ["O", 0.0329, 0.5924, 0.4885], ["N", 0.2388, 0.4962, 0.9445], ["O", 0.6111, 0.3501, 0.7785], ["Si", 0.0931, 0.9684, 0.8475], ["N", 0.6447, 0.0653, 0.7722], ["Si", 0.6068, 0.4012, 0.594], ["Si", 0.1923, 0.8228, 0.6331], ["O", 0.6089, 0.1917, 0.9781], ["N", 0.338, 0.8613, 0.6408], ["N", 0.6104, 0.1199, 0.4722], ["Si", 0.766, 0.0827, 0.8042], ["Si", 0.6163, 0.9755, 0.6597], ["O", 0.9139, 0.2499, 0.5518], ["Si", 0.1721, 0.1267, 0.9268], ["Si", 0.1406, 0.4044, 0.9216], ["Si", 0.3599, 0.0106, 0.6473], ["O", 0.1742, 0.6824, 0.6269], ["O", 0.8116, 0.7343, 0.5102], ["O", 0.8615, 0.3486, 0.8956], ["O", 0.059, 0.8371, 0.7537], ["Si", 0.7622, 0.2694, 0.8737], ["O", 0.6711, 0.2402, 0.7117], ["O", 0.1106, 0.439, 0.5442], ["N", 0.8513, 0.1235, 0.7592], ["N", 0.5573, 0.8505, 0.6802], ["O", 0.4147, 0.5536, 0.8863], ["O", 0.926, 0.8042, 0.9436], ["O", 0.2781, 0.5541, 0.4838], ["Si", 0.4999, 0.0868, 0.7866], ["O", 0.2118, 0.6628, 0.8873], ["O", 0.0488, 0.4795, 0.6292], ["N", 0.0349, 0.2487, 0.7722], ["O", 0.7171, 0.1678, 0.904], ["O", 0.9293, 0.2884, 0.6365], ["O", 0.2361, 0.1669, 0.4711], ["O", 0.0086, 0.8763, 0.8709], ["N", 0.0933, 0.116, 0.9738], ["Si", 0.5583, 0.3161, 0.8234], ["N", 0.1487, 0.3277, 0.6794], ["Si", 0.1436, 0.122, 0.5051], ["Si", 0.4515, 0.1878, 0.624], ["O", 0.3454, 0.4737, 0.6567], ["Si", 0.8039, 0.9697, 0.5973], ["N", 0.5088, 0.2941, 0.5987], ["O", 0.2889, 0.5287, 0.818], ["O", 0.8758, 0.27, 0.9737], ["Si", 0.0991, 0.5943, 0.8671], ["O", 0.7889, 0.4843, 0.9557], ["O", 0.8283, 0.7943, 0.6973], ["O", 0.7358, 0.6941, 0.6245], ["N", 0.2057, 0.8907, 0.8242], ["O", 0.1125, 0.4541, 0.8757], ["O", 0.7604, 0.3146, 0.4904], ["O", 0.624, 0.7949, 0.8251], ["O", 0.2394, 0.3349, 0.6038], ["O", 0.0179, 0.0948, 0.483], ["N", 0.6515, 0.6209, 0.4678], ["Si", 0.1889, 0.8206, 0.7764], ["Si", 0.55, 0.7417, 0.7173], ["O", 0.3664, 0.9238, 0.8875], ["O", 0.4972, 0.4856, 0.4907], ["O", 0.8195, 0.7981, 0.7827], ["Si", 0.0492, 0.6158, 0.618], ["Si", 0.3127, 0.6025, 0.9171], ["Si", 0.0087, 0.1026, 0.7648], ["Si", 0.3844, 0.8104, 0.5038], ["Si", 0.4156, 0.5182, 0.8382], ["Si", 0.4778, 0.5105, 0.6717], ["O", 0.4261, 0.9833, 0.8087], ["O", 0.1947, 0.0017, 0.5233], ["O", 0.511, 0.4228, 0.7103], ["O", 0.3983, 0.7663, 0.8329], ["Si", 0.8834, 0.3844, 0.9436], ["N", 0.6154, 0.5446, 0.5605], ["Si", 0.8939, 0.2712, 0.7887], ["N", 0.9717, 0.399, 0.7112], ["Si", 0.8924, 0.8539, 0.515], ["Si", 0.63, 0.3689, 0.7295], ["O", 0.3739, 0.6905, 0.949]]}, "definitions": "The barrier for holes is the channel's valence edge less the insulator's, and that for electrons is the insulator's conduction edge less the channel's. By our own rule, the glass's valence edge passes over one filled level for every 20 anions, which in oxides usually puts it 0.2 to 0.7 eV under the highest, and with nitrogen can put it further. Its conduction edge passes over up to as many empty levels that are spread over fewer than ten atoms.", "notes_on_the_results": {"why_null": "Most of this design's stacks have no gap, so charge can cross their interfaces and pin the line-up. The mean barriers are left null, as are those of each stack with no gap."}, "run_times": ["r²SCAN and HSE06 on the channel's crystal in our DFT code (8 atoms): 44 s on 16 vCPUs (Intel Xeon).", "melt, quench and vibrations of the glass with PET-MAD, 6 runs (121 atoms): 1,526 to 1,768 s each on 4 vCPUs (Intel Xeon).", "r²SCAN relaxation of the glass in our DFT code, 6 runs (121 atoms): 119 to 493 s each on 16 vCPUs (AMD EPYC, Intel Xeon).", "levels of the glass in our DFT code, once with HSE06 and twice with dielectric-dependent PBE0, 6 runs (121 atoms): 172 to 542 s each on 16 vCPUs (AMD EPYC, Intel Xeon).", "melt and quench of the insulator on the channel with PET-MAD, 10 runs (249 atoms): 1,104 to 3,005 s each on 16 vCPUs (AMD EPYC, Intel Xeon).", "r²SCAN relaxation of the stack in our DFT code, 10 runs (249 atoms): 272 to 632 s each on 16 vCPUs (AMD EPYC, Intel Xeon)."]}